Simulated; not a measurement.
{"formula": "Ba2SrO3", "space_group": "Immm", "property": "point defect", "of": {"defect": "Li on Sr's site"}, "method": {"name": "HSE06 supercell at one k-point, with the atoms held where r²SCAN left them after a search in PBEsol, and corrected for its size", "program": "VASP 6.6.1, with our DFT code for the band gap and the permittivities, and pydefect 0.10.1 for the correction", "known_error": "Only two deep acceptors' levels were checked, which were 0.06 and 0.13 eV deeper than measured; it binds localised holes less deeply than our study in r²SCAN, by up to 2 eV in the widest gaps."}, "notes": ["Charges from +1 to −1 were calculated, in a supercell of 54 atoms whose images lie 11.4 Å apart. There, at one mean-value k-point, away from Γ, VASP relaxed ten defect structures with PBEsol, and then, with r²SCAN, the best at each charge that the defect held. A relaxation stops, often at its first step in the second functional, once it is predicted to gain under 4 meV more in the first or 8 meV in the second, and that gain is counted. One that runs out of steps may have up to 50 meV left. The size correction (after Kumagai and Oba) uses a static permittivity of 35 to 44 by axis.", "This Li has no valence electron left to give once the defect's charge is −1, so at +1 the further holes are on the host's atoms. Only the nearest neighbours are listed, so longer bonds may be left out.", "The remaining notes are on the crystal's structure and ground state.", "The gap in r²SCAN is typically 20 to 30% too narrow, by our tests."], "caution": "Some of these results are doubtful; see the notes after them.", "structure": {"cell": {"a": 3.813, "b": 5.417, "c": 11.556}, "sites": [["Ba", "4i", 0, 0, 0.3346], ["Sr", "2a", 0, 0, 0], ["O", "2d", 0.5, 0, 0.5], ["O", "4j", 0.5, 0, 0.154]], "relaxed_in": "r²SCAN", "starting_structure": "a calculated one from the Alexandria database"}, "values": {"host_band_gap_eV": 3.54, "stable_charges": null, "transition_levels": [{"charges": "+1/-1", "above_valence_band_eV": null, "below_conduction_band_eV": null}]}, "ground_state": {"method": "r²SCAN", "program": "our DFT code", "energy_above_hull_meV_per_atom": 21, "magnetic_order": "none"}, "notes_on_the_results": {"notes": ["VASP then ran HSE06 on three of the defect's structures and on the perfect cell, with the atoms held. Those are the states that were stable in r²SCAN or might become so, and the hybrid hasn't tested any other charge. The valence-band top is the perfect cell's highest level, moved by r²SCAN's step from its k-point to the true top, and the gap of 3.5 eV is HSE06's by our DFT code.", "As the Fermi level rises through the gap, the defect's charge seems to go from +1 to −1. (+1/−1) isn't settled: at a charge of 0, the study in r²SCAN, with self-interaction taken out, traps its hole, and the hybrid binds it less than that study does, and by under 0.6 eV if at all, on a structure from that study. Whatever that state's energy, the charges +1 and −1 cross 0.43 eV above the valence-band top and 3.11 eV below the conduction-band bottom, so the acceptor level is at least that deep. The charge of +1 may not be stable at all, since the state at a charge of 0 may lie lower.", "Counting from the valence-band top, the study from r²SCAN's energies, in the same gap, has (+1/0) unsettled at 0.28 eV; (0/−1) at 0.52 eV. That study's energy at a charge of 0 isn't plain r²SCAN's, whose self-interaction tends to spread a carrier. The trapped hole's energy is taken from its orbital, as calculated in the same structure without that carrier.", "At a charge of −1, it has 3 O at 1.95 to 2.76 Å, where Sr had 6 O at 2.61 to 2.71 Å (of which 3 O are now 3.38 to 3.66 Å away), and lies 0.9 Å off the site. At a charge of +1, it has 4 O at 2.08 to 2.46 Å, where Sr had 6 O at 2.61 to 2.71 Å (of which 2 O are now 3.03 to 3.06 Å away), and lies 0.4 Å off the site, and 2 O atoms have moved 1.0 to 1.1 Å towards the defect's site, and two O have formed a bond of 1.53 Å.", "With self-interaction taken out, the study in r²SCAN traps a hole 0.52 eV from the valence-band top, at a charge of 0. Methods can differ by half an eV or more on such a carrier, even on one structure.", "These further numbers aren't settled. A state at a charge of 0 isn't counted, since a carrier is bound less than in r²SCAN with its self-interaction taken out. If it is counted, then by HSE06's own states, at +1, 0 and −1, the metastable (0/−1) lies 0.29 eV above the valence-band top. The energy of so spread a hole depends on the cell. At its one k-point, the perfect crystal's highest filled level lies 0.03 eV below the valence-band top, and the hole gains up to 0.12 eV by exchange with itself.", "HSE06 often makes so wide a gap too narrow, by a few tenths of an eV or, in the widest, by over 2 eV, so levels may lie further from one edge or both than is given, and one just inside the true gap may be missed.", "Another form of this crystal is 2 meV per atom lower, so this one may be unstable to a distortion that this supercell can't hold."]}, "run_times": {"this_property": ["Our DFT code, r²SCAN single point (6 atoms, 72 k-points): 7 s on 4 vCPUs (AMD EPYC).", "Our DFT code, HSE06 single point (6 atoms, 72 k-points): 13 s on 16 vCPUs (AMD EPYC).", "Our DFT code, r²SCAN single point with band energies (6 atoms, 144 k-points, bands at 4 k-points): 7 s on 4 vCPUs (AMD EPYC).", "Our DFT code, r²SCAN DFPT Γ-point phonons, permittivity and Born charges with their ground state (6 atoms, 128 k-points, further k-points of its own for the field's response): 13 s on 16 vCPUs (AMD EPYC).", "pydefect, finite-size charge corrections, 16 runs: 2 to 3 s each on 4 vCPUs, summing to 35 s.", "Its runs, timed or not, include those on the perfect crystal, and the semilocal search for the defect's structures."]}}